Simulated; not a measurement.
{"reaction": "B(OtBu)3 → B(OtBu)2 + OtBu", "what": "Loss of OtBu from tris(tert-butoxy)borane as a radical, in the gas", "ligands": {"OtBu": "tert-butoxo"}, "about": "Each species is calculated as one uncharged molecule in vacuum, in its lowest form found, whatever its form in a real solid, liquid or vapour. Molecules are chosen to fill series, and some have never been made.", "series": ["Loss of OtBu from M(OtBu)3 as a radical, in the gas", "Loss of X from BX3 as a radical, in the gas", "Loss of OtBu from B(OtBu)Z2 as a radical, in the gas"], "method": {"program": "The DFT code, in Gaussian basis sets, with all electrons and scalar relativity (X2C).", "structures": "Shapes, conformers and spins were searched with the learned potential OrbMol-v2. The lowest few of each spin were then relaxed in PBE0-D3(BJ), which also gave the harmonic vibrations. That used x2c-TZVPPall on C and H, and the energies' basis on other atoms.", "energies": "Single points on those structures, each with a search for lower electronic states, in x2c-TZVPPall (quadruple zeta from K on) with added diffuse functions, and with no counterpoise correction. Open shells are unrestricted, and so is a singlet where that lowers it. Each species has the spin that is lowest in ωB97M-V, which is the main method. ωB97M(2) is a double hybrid.", "CCSD(T)": "On restricted Hartree–Fock orbitals, in x2c-TZVPPall, plus MP2's change on going to x2c-QZVPPall with added diffuse functions. Hf to Hg instead have cc-pwCVTZ-PP and cc-pwCVQZ-PP, with core potentials. The valence is correlated, with any shells just under it, and the rest is frozen. It isn't extrapolated to a complete basis.", "thermal_terms": "An ideal gas at 1 bar, of rigid rotors with PBE0-D3(BJ)'s unscaled harmonic vibrations. The entropy of modes under about 100 cm⁻¹ is damped by Grimme's formula. Only one conformer counts, so entropies and free energies of floppy molecules are rough. All the methods share these terms, and the spin–orbit shift.", "charges_and_bond_orders": "Intrinsic charges and spin populations come from the DFT code's own form of intrinsic atomic orbitals, and bond orders are Wiberg–Mayer indices in similar orbitals.", "spin_orbit_coupling": "Only degenerate radicals' first-order lowering is counted, from their PBE0 orbitals, or for a free atom from the DFT code's built-in PBE atom."}, "check_against_measurements": "This reaction counts as unchecked, as the check had too few cases like it. On 36 measured main-group bond enthalpies (nearly all to H, halogens or alkyls, and none of them to Ga or In), ωB97M-V is off by a mean of 10 kJ/mol (3.1%), and passes the marks that were set beforehand.", "check_of_the_search": "Of 139 random reactions that were searched again, with 2.5 times the effort and other random starts, 0 of 263 species and 2 of 32 saddles came out over 4 kJ/mol lower. The largest fall in a barrier was 41 kJ/mol (13%). The reaction enthalpies moved by a mean of 0.1 kJ/mol (0.04%). That leaves out 1 whose repeat hadn't ended.", "products_less_reactants": {"enthalpy_at_298_K_kJ_per_mol": {"ωB97M-V": 562.9, "PBE0-D3(BJ)": 528.2, "r²SCAN-D4": 518.0, "ωB97M(2)": 558.7, "CCSD(T)": 561.3}, "agreement": "The 5 values agree on its sign. They span 45 kJ/mol, or 8% of ωB97M-V's.", "its_parts_kJ_per_mol": {"ωB97M-V electronic energy": 578.9, "spin–orbit shift": -0.8, "PBE0-D3(BJ) zero-point energy": -18.3, "heating to 298 K": 3.1}, "PBE0-D3(BJ)_entropy_at_298_K_J_per_mol_K": 218, "ωB97M-V_Gibbs_energy_at_1_bar_kJ_per_mol": {"298 K": 498, "500 K": 451, "700 K": 405}, "D3(BJ)_dispersion's_part_of_PBE0's_value_kJ_per_mol": 22.1}, "the_broken_bond_in_PBE0-D3(BJ)": {"ligand": "OtBu", "distances_Å": {"B–O": 1.365}, "bond_order": 1.08, "relaxed_force_constant_N_per_m": 587, "ligand's_intrinsic_charge_e": -0.21, "ligand's_Bader_charge_e": -0.79, "electronic_energy_to_part_the_unrelaxed_fragments_kJ_per_mol": 559, "their_relaxation_afterwards_kJ_per_mol": {"the rest": -10, "the ligand": -6}}, "ceilings_on_the_rate": {"method": "A rough ceiling, as no path was searched: the equilibrium constant, times the rate at which the two products would rejoin if every collision of hard spheres 5 Å across did so, and at most kT/h. A barrier to rejoining, a change of spin or the need to line up makes the real rate lower, perhaps by powers of ten. It's the forward rate alone, in the high-pressure limit, so a small molecule at a reactor's pressure can be far slower, and a surface far faster. The rates aren't checked against measurements, and an error of 10 kJ/mol changes one 8-fold at 300 °C. The methods share their entropies, whose error can be tenfold too, and isn't in the spread.", "200 °C": {"log10_of_the_rate_per_s": {"ωB97M-V": -40.8, "PBE0-D3(BJ)": -37.0, "r²SCAN-D4": -35.8, "ωB97M(2)": -40.3, "CCSD(T)": -40.6}, "spread_across_methods_in_powers_of_ten": 4.9, "in_ωB97M-V": {"set_by": "the products' parting", "ΔH_kJ_per_mol": 562, "log10_of_the_prefactor_of_exp(−ΔH/RT)_per_s": 21.3}}, "300 °C": {"log10_of_the_rate_per_s": {"ωB97M-V": -29.9, "PBE0-D3(BJ)": -26.7, "r²SCAN-D4": -25.8, "ωB97M(2)": -29.5, "CCSD(T)": -29.8}, "spread_across_methods_in_powers_of_ten": 4.1, "in_ωB97M-V": {"set_by": "the products' parting", "ΔH_kJ_per_mol": 562, "log10_of_the_prefactor_of_exp(−ΔH/RT)_per_s": 21.3}}, "400 °C": {"log10_of_the_rate_per_s": {"ωB97M-V": -22.2, "PBE0-D3(BJ)": -19.6, "r²SCAN-D4": -18.8, "ωB97M(2)": -21.9, "CCSD(T)": -22.1}, "spread_across_methods_in_powers_of_ten": 3.5, "in_ωB97M-V": {"set_by": "the products' parting", "ΔH_kJ_per_mol": 561, "log10_of_the_prefactor_of_exp(−ΔH/RT)_per_s": 21.3}}}, "species": [{"species": "B(OtBu)3", "name": "tris(tert-butoxy)borane", "formula": "C12H27BO3", "spin": "singlet", "starts_relaxed": {"by the learned potential": 48, "by DFT, until clearly higher": 1}, "in_PBE0-D3(BJ)": {"bonds_to_the_centre": [{"ligand": "OtBu", "count": 3, "distances_Å": {"B–O": 1.365}, "bond_order": 1.08, "relaxed_force_constant_N_per_m": 587, "ligand's_intrinsic_charge_e": -0.21}], "angles_degrees": {"O–B–O": [120]}, "centre's_charge_e": {"intrinsic": 0.64, "Bader": 2.38}, "dipole_moment_D": 0.0, "highest_filled_level_eV": -7.86, "orbital_gap_eV": 7.63, "zero_point_energy_kJ_per_mol": 1010.4, "entropy_at_298_K_J_per_mol_K": 583, "strongest_harmonic_infrared_bands_[cm⁻¹,km/mol]": [[1221, 542], [1387, 538], [1403, 502], [1421, 510], [3138, 151]], "atoms_Å": "B 0.000 0.000 0.000; C 1.931 -2.171 -1.028; C 0.700 -1.649 -1.754; C -0.065 -2.803 -2.381; C 1.075 -0.631 -2.819; O -0.218 -1.071 -0.818; H 2.489 -1.354 -0.574; H 2.585 -2.695 -1.729; H 1.636 -2.874 -0.247; H 0.552 -3.318 -3.119; H -0.965 -2.436 -2.876; H -0.362 -3.521 -1.615; H 0.176 -0.245 -3.302; H 1.699 -1.099 -3.583; H 1.625 0.202 -2.383; C -3.066 -0.025 -0.317; C -2.299 -0.126 0.993; C -2.209 -1.566 1.473; C -2.962 0.738 2.054; O -0.986 0.428 0.841; H -2.602 -0.639 -1.086; H -4.095 -0.360 -0.175; H -3.088 1.011 -0.659; H -1.736 -2.196 0.721; H -1.626 -1.619 2.394; H -3.208 -1.956 1.678; H -3.980 0.396 2.247; H -2.397 0.692 2.986; H -3.000 1.778 1.726; C 0.707 2.966 0.453; C 1.600 1.773 0.763; C 1.563 1.424 2.243; C 3.027 2.063 0.330; O 1.204 0.642 -0.023; H 1.068 3.851 0.981; H -0.319 2.771 0.759; H 0.722 3.177 -0.618; H 1.954 2.254 2.834; H 0.545 1.214 2.567; H 2.183 0.546 2.436; H 3.062 2.285 -0.738; H 3.429 2.919 0.875; H 3.665 1.199 0.523"}}, {"species": "B(OtBu)2", "name": "bis(tert-butoxo)boron", "formula": "C8H18BO2", "spin": "doublet", "⟨S²⟩_in_ωB97M-V": 0.752, "starts_relaxed": {"by the learned potential": 32, "by DFT, until clearly higher": 2}, "in_PBE0-D3(BJ)": {"bonds_to_the_centre": [{"ligand": "OtBu", "count": 2, "distances_Å": {"B–O": 1.343}, "bond_order": 1.23, "relaxed_force_constant_N_per_m": 634, "ligand's_intrinsic_charge_e": -0.16}], "angles_degrees": {"O–B–O": [120]}, "centre's_charge_e": {"intrinsic": 0.32, "Bader": 1.63}, "centre's_intrinsic_spin_population": 0.85, "dipole_moment_D": 1.22, "highest_filled_level_eV": -5.13, "orbital_gap_eV": 4.13, "zero_point_energy_kJ_per_mol": 670.9, "entropy_at_298_K_J_per_mol_K": 479, "strongest_harmonic_infrared_bands_[cm⁻¹,km/mol]": [[1208, 374], [1391, 123], [1450, 723], [3131, 98], [3141, 143]], "atoms_Å": "B 0.000 0.000 0.000; C 2.561 1.242 -0.929; C 2.337 0.608 0.434; C 2.840 -0.825 0.460; C 2.991 1.431 1.527; O 0.930 0.625 0.740; H 3.627 1.285 -1.159; H 2.161 2.257 -0.945; H 2.061 0.659 -1.705; H 2.638 -1.280 1.431; H 2.341 -1.416 -0.311; H 3.916 -0.855 0.280; H 4.071 1.476 1.376; H 2.793 0.989 2.504; H 2.596 2.448 1.524; C -2.386 -0.023 -1.806; C -2.350 -0.584 -0.395; C -2.111 -2.084 -0.408; C -3.626 -0.246 0.354; O -1.296 0.059 0.346; H -3.212 -0.461 -2.370; H -1.453 -0.246 -2.326; H -2.520 1.060 -1.780; H -2.926 -2.596 -0.922; H -2.049 -2.467 0.612; H -1.176 -2.314 -0.923; H -4.488 -0.696 -0.139; H -3.574 -0.620 1.378; H -3.769 0.835 0.390"}}, {"species": "OtBu", "name": "tert-butoxyl radical", "formula": "C4H9O", "smiles": "CC(C)(C)[O]", "spin": "doublet", "⟨S²⟩_in_ωB97M-V": 0.754}], "run_times": ["search over shapes, conformers and spins, with the learned potential OrbMol-v2, 3 runs (14 to 43 atoms): 17 to 226 s each on 4 vCPUs (AMD EPYC, Intel Xeon).", "PBE0-D3(BJ) relaxations and vibrations, in the DFT code, 2 runs (29 to 43 atoms): 150 to 307 s each on 16 vCPUs (AMD EPYC).", "single points in four functionals, with PBE0's charges and bond orders, in the DFT code, 2 runs (29 to 43 atoms): 94 to 235 s each on 16 vCPUs (AMD EPYC).", "PBE0-D3(BJ) relaxations and vibrations, in the DFT code (14 atoms): 50 s on 4 vCPUs (AMD EPYC).", "single points in four functionals, with PBE0's charges and bond orders, in the DFT code (14 atoms): 85 s on 4 vCPUs (AMD EPYC).", "CCSD(T) in a triple-zeta basis, and MP2 in a quadruple-zeta one, in the DFT code, 2 runs (29 to 43 atoms): 60 to 114 s each on one H200.", "CCSD(T) in a triple-zeta basis, and MP2 in a quadruple-zeta one, in the DFT code (14 atoms): 158 s on 16 vCPUs (AMD EPYC).", "PBE0-D3(BJ) single points of the two unrelaxed fragments, in the DFT code (29 atoms): 11 s on 16 vCPUs (AMD EPYC)."]}